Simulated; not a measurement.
{"formula": "Sc4FeIr3", "space_group": "I4/mmm", "property": "magnetic ground state among collinear orders", "method": {"name": "r²SCAN", "program": "dft", "known_error": "On metals of V to Ni other than oxides and halides in our tests, it told rightly whether a magnet has a net moment or is an antiferromagnet in 82 of 96, made strong magnets' net moments 14% too large on average, and gave moments to 13 of 22 that have no magnetic order. Its competing phases and elements may have used any of our builds. Put on one zero, their energies agreed within 0.13 meV per atom in nine of ten, but about one magnetic run in fifty ended in another state."}, "notes": ["The moments are spins alone, and a site's is that within a sphere whose radius is about 0.4 of its atom's shortest bond.", "A label such as Ir1 counts that element's sites, in the structure's order.", "The values with spin–orbit coupling rest on a further run, with no atom moved and the spins started along c. All the others leave it out.", "r²SCAN puts the magnetic metals Cr, Fe and Co too low in energy beside many of their compounds, so one that has been made can seem unstable, most of all where that element is among its competing phases.", "Plain r²SCAN's moments in the antiferromagnetic metals that we tested were about right where the measured ones are large, but 1 to 2 μB too high where those are about 2 μB or less. Plain r²SCAN also gives moments, small or large, to many metals that have no magnetic order."], "caution": "Some of these results are doubtful; see the notes after them.", "structure": {"cell": {"a": 4.484, "c": 13.204}, "sites": [["Sc", "8g", 0, 0.5, 0.1259], ["Fe", "2a", 0, 0, 0], ["Ir", "2b", 0, 0, 0.5], ["Ir", "4e", 0, 0, 0.2492]], "relaxed_in": "r²SCAN", "starting_structure": "a calculated one from the Alexandria database"}, "values": {"magnetic_order": "antiferromagnetic", "kind_of_order_is_decided_in_this_method": true, "net_moment_μB_per_formula_unit": 0.0, "site_moments_μB": {"Fe": [2.38, -2.38], "Ir1": [0.06, -0.06], "Ir2": [0.08, -0.08]}, "with_spin_orbit": {"sizes_of_spin_moments_μB": {"Fe": 2.4}}, "without_it_on_the_same_k_points": {"sizes_of_spin_moments_μB": {"Fe": 2.4}}, "list_of_orders": [{"order": "the ground state's order (spins opposed in all of the Fe–Fe pairs at 4.49 Å and half at 7.32 Å)", "energy_meV_per_magnetic_atom": -10.3}, {"order": "parallel spins", "energy_meV_per_magnetic_atom": 0}, {"order": "spins opposed in none of the Fe–Fe pairs at 4.49 Å and all at 7.32 Å", "energy_meV_per_magnetic_atom": 7.2}, {"order": "spins opposed in half of the Fe–Fe pairs at 4.49 Å and half at 7.32 Å", "energy_meV_per_magnetic_atom": 92}]}, "ground_state": {"method": "r²SCAN", "program": "dft", "energy_above_hull_meV_per_atom": 48}, "notes_on_the_results": {"notes": ["By their coarse meshes of k-points, the list's energies can be several meV off.", "Spins are opposed in all of the Fe–Fe pairs at 4.48 Å and in none at 6.34 Å. The spins form alternating (110) layers, 3.2 Å apart.", "This is the lowest state found from 15 collinear starts. The list's distances and energies, per Fe, are from rougher runs with fewer k-points, on one structure close to the final one. With the two compared states relaxed and with the full k-points, this state lies 10.8 meV per Fe below parallel spins."]}}